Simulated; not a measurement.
{"title": "A matched pair for the selective deposition of Ru: Ru(EtCp)₂, with toluidine as the inhibitor, on Ru(0001) and on Si₃N₄", "precursor": "Ru(EtCp)₂ [bis(ethylcyclopentadienyl)ruthenium]", "inhibitor": "toluidine [p-toluidine]", "series": ["Selective deposition: Ru(EtCp)₂ [bis(ethylcyclopentadienyl)ruthenium], after each inhibitor, on two surfaces. The first is bare Ru(0001), and the second is amorphous Si₃N₄ with 4.3 NH₂ and 4.3 NH per nm²"], "method": "Plane-wave PAW DFT, on periodic slabs. Learned potentials quenched any glass and proposed the poses and paths, and r²SCAN+rVV10 refined the lowest, so it gives the structures, bond lengths and charges. The other functionals' energies are single points on those structures, with hybrids only where the slab has a gap. A lower pose or path may exist, and only a few sorts of first reaction were searched. On a layer those were up to three sorts at what is left of the surface, and one attack on the inhibitor.", "known_errors": "Such calculations failed our test of whether they predict a measured selectivity. A kinetic rule, which we fixed beforehand, turned their energies into a call of growth on one surface, on the other, or with no selectivity. It was right for 22 of 50 published cases (44%), where always saying “no selectivity” is right for 25. Of the 25 selective cases it got 6 and had 3 backwards, and it called 9 of the other 25 selective. Where all the functionals agreed it was right for 19 of 38. On 24 further cases it got 11, as does that same guess. This tests the slabs, the energies and that rule together, and says nothing of any one energy's accuracy. The simpler comparisons of rates that are given here weren't tested themselves, and neither they nor the methods' agreement should be read as a forecast of whether or where a film grows. Each surface is one small, ideal patch, which is taken to stay as it is. A rate is that of the most reactive site that was found, however scarce, so a face with few such sites can seem as reactive as one with many. Steps, grain boundaries, dirt, later reactions, the precursor's decomposition in the gas and the growth of nuclei are left out, so a ratio of first steps' rates isn't a film's selectivity. This method's transition states missed our check against measurements: r²SCAN+rVV10 put 18 of 19, mostly of small molecules on silicon and metals, lower against the gas than experiments do, and was off by 0.38 eV on average (76% of their mean size, or 3.7 decades in a rate at 250 °C), and rev-vdW-DF2 by 0.30 eV (59%). A second check judged r²SCAN+rVV10's mean errors by pass marks that we fixed beforehand. Its measurements are mostly of small molecules, and its desorptions mostly of weakly bound ones, near 200 K. The 55 free-energy barriers to desorption from metals were 22% off, mostly too high, which passes, but is no better than guessing one value for all (rev-vdW-DF2 was 30% off, mostly too low, and misses). Without Au and Ag r²SCAN+rVV10's error is 32%, which would miss. The 31 on bare oxides and graphite were 18% off, which passes (rev-vdW-DF2 was 29% off, and misses). The 20 prefactors of desorption were 1.5 decades off, mostly too high, which only just passes, but is no better than guessing one value for all. The 16 free-energy barriers to a first reaction on metals were 26% off, mostly too low, which misses (rev-vdW-DF2 was 26% off, mostly too low, and misses). The 14 free-energy barriers to a layer's decomposition on metals were 51% off, mostly too high, which misses, and is no better than guessing one value for all (rev-vdW-DF2 was 50% off, and misses). The worst was four times too high, in a perfect layer that left its fragments no free site, and 3 more layers gave no value. The 10 chances that a precursor reacts at a collision were 4.2 decades off, too high in 8, which misses, and is no better than guessing one value for all (rev-vdW-DF2 was 4.0 decades off, too high in 8, and misses). About half of those references are our estimates from the dose that saturates a face, whereas the calculation is for its best site. The 12 chances that H₂ or CH₄ reacts at a collision with a metal were 1.6 decades off, too high in 12, which passes (rev-vdW-DF2 was 1.0 decades off, too high in 10, and passes). The 43 full layers' densities were 27% off, which misses. On metals the outcome was right for 42 of 43 molecules that react on heating, and 18 of 27 that leave whole, which misses. Another 5 of its slowest cases hadn't ended. No rate was checked for a precursor of Mo, Ru or Hf, on a native oxide, or for any precursor on a layer. The Si₃N₄ slab isn't in its lowest form. The values here count from the slab as it was prepared, unless they say otherwise.", "definitions": "Energies are electronic ones, in eV, with no zero-point term. A binding energy, a top and a reaction energy count from the surface and the molecule apart, and are negative where they lie lower. A reaction's top is its highest saddle, or what stands in for one, and its products may lie higher still. Its barrier is that top above the whole molecule's bound state, as it's given. No barrier was searched between that state and the gas or a path's start, so the desorption barrier is taken as the binding's size. A reaction's values are those of the site where its path was followed, and its product may lie lower at another. A table of the fastest reaction's rates takes each method's own fastest at each temperature. But on a layer each reaction's way in from the gas was followed too, and gives the top where it's the harder step. A star marks what is bound to the surface, and ·H a molecule or ligand that has taken up a hydrogen.", "rates": {"about": "Rates are by transition-state theory, from each named method's energies on r²SCAN+rVV10's structures, with a value for each temperature. The spread is the range of the methods' logarithms. rev-vdW-DF2 and optB88-vdW are close kin, so their agreement shows little. Gases are ideal, with their translation, rigid rotation, symmetry number and spin. Calculated vibrations are r²SCAN+rVV10's harmonic ones, of the whole molecule and of the surface's light atoms that it engages. A small imaginary one counts as real, and any under 50 cm⁻¹ is raised to that. Estimated vibrations come from a rule of ours, which turns a gas's rigid motions into soft vibrations and is fitted to calculated ones, so their prefactors are only typical ones. On 919 calculated states, most of them outside that fit, it misses the free energy's thermal part by 12% on average (about 13-fold in a rate at 280 °C), and by far more with bulky ligands, so it's shifted to match a like calculated state where there is one. For a bulky precursor that is bonded or reacting on an insulator's layer, that shift instead comes from fits of ours to how tightly its structure is held, made on about 4,000 calculated states. With each face left out in turn, they miss those states' thermal part by 5% on average (about threefold in a rate at 250 °C). They're less sure in the most crowded states, and at a top that is no saddle. On a conductor's layer the same fits are used, and are less sure, since they were made on insulators. They're corrected there by half of their mean miss on the clean face, for that precursor or else for others. Every site is taken to cover 0.2 nm², to match the calculated one, to ignore its neighbours and to trap each molecule that strikes it while it's empty. Desorption follows from that by detailed balance. “At once” marks a constant over kT/h, about 10¹³ s⁻¹, where this theory fails and no spread is given. A reaction's rate is how fast an unreacted site is converted for good, if that were its only reaction. A product can fall back until its by-product leaves, or until a further step uses it up, which is assumed to take a second. Only the time that a site spends unreacted is counted, so a rate can exceed that step's. An H atom that splits off an arriving molecule on a metal is assumed not to return. The rate includes the wait for a molecule, so it can't exceed the collisions, and methods that all reach that limit may still differ on the barrier. Tunnelling, other conformers and a weakly bound molecule's free gliding are left out, so the spread isn't the whole error. These are single steps on an ideal face, and not rates of growth.", "celsius": [150, 250, 350], "pressures_Pa": {"precursor": 10, "inhibitor": 100}}, "surfaces": {"Ru(0001)": {"is": "bare Ru(0001)", "work_function_eV": {"r²SCAN+rVV10": 5.15}}, "Si₃N₄": {"is": "amorphous Si₃N₄ with 4.3 NH₂ and 4.3 NH per nm²", "note": "This is one patch of 1.2 nm² of one glass, whose sites differ from each other and from other patches'. Its top has tetrahedra that share an edge, which may be unusually reactive.", "slab's_band_edges_from_the_vacuum_eV": {"r²SCAN+rVV10": {"highest_filled": -4.53, "lowest_empty": -0.76}, "HSE06-D3(BJ)": {"highest_filled": -5.15, "lowest_empty": -0.75}}}}, "precursor_on_the_clean_surfaces": {"Ru(0001)": {"cell": "1.01 nm², 64 atoms before the gas, 3×3 k-points and 510 eV", "doubts": ["Some of these results are doubtful; see the notes after them."], "whole_molecule": {"held_by": "3 bonds between its Ru and the face's Ru and 5 bonds between its C and the face's Ru", "shortest_distances_Å": {"its Ru to the face's Ru": 2.56, "its C to the face's Ru": 2.14}, "its_most_stretched_bond": "Ru–C, by 114%", "bader_charge_of_the_bound_molecule_e": -0.38, "binding_energy_eV": {"r²SCAN+rVV10": -3.15, "rev-vdW-DF2": -2.7, "optB88-vdW": -2.62, "spread": "0.53 eV (17%)"}, "vibrations": "calculated", "desorption": {"log10_prefactor_per_second_at_250_C": 18.1, "log10_rate_constant_per_second": {"r²SCAN+rVV10": [-20.3, -13.0, -8.0], "rev-vdW-DF2": [-15.0, -8.6, -4.3], "optB88-vdW": [-14.0, -7.9, -3.7], "spread": [6.3, 5.1, 4.3]}}}, "fastest_reaction_by_r²SCAN+rVV10_at_250_C": {"equation": "Ru(EtCp)₂ → C₁₄H₁₇Ru* + H*, by C–H scission", "doubts": ["Its top is the highest structure on the lowest way through all that DFT's search calculated, and may be no true saddle.", "Some of these results are doubtful; see the notes after them."], "sort": "scission of one of its C–H bonds", "lengths_at_its_top_Å": {"C–H, parting": 1.44}, "bader_charge_of_the_gas's_atoms_at_its_end_e": -0.59, "barrier_eV": {"r²SCAN+rVV10": 0.21, "rev-vdW-DF2": 0.18, "optB88-vdW": 0.22, "spread": "0.04 eV (19%)"}, "reaction_energy_eV": {"r²SCAN+rVV10": -3.94, "rev-vdW-DF2": -3.44, "optB88-vdW": -3.31, "spread": "0.63 eV (16%)"}, "vibrations": "calculated", "log10_prefactor_per_second_at_250_C": 13.0, "notes_on_the_results": {"doubts": ["An approximate top stands in for its transition state, so its rate is rough.", "On its path the molecule comes near its periodic image, so the values include that contact."]}}, "log10_rate_of_the_fastest_reaction_per_site_per_second": {"r²SCAN+rVV10": [4.2, 4.1, 4.1], "rev-vdW-DF2": [4.2, 4.1, 4.1], "optB88-vdW": [4.2, 4.1, 4.1], "spread": [0.0, 0.0, 0.0]}, "other_reactions": [{"equation": "Ru(EtCp)₂ → Ru(EtCp)* + EtCp*", "no_result": "DFT followed it, but its top, its product or its rate was unsound, so its values are left out. As calculated it wasn't clearly faster than those that are given, though it might be."}], "notes_on_the_results": {"doubts": ["The bound molecule comes within 2.3 Å of its periodic image, so its energy includes that contact.", "The bound molecule has a bond far longer than in the gas (Ru–C, by 114%), so it's only loosely called whole. Its binding, and the barriers that count from it, are those of a molecule that has already opened or partly come apart."]}}, "Si₃N₄": {"cell": "1.16 nm², 105 atoms before the gas, 1×1 k-points and 510 eV", "doubts": ["Some of these results are doubtful; see the notes after them."], "whole_molecule": {"held_by": "no bond or hydrogen bond, going by distances", "shortest_distances_Å": {"its H to the face's Si": 2.65}, "bader_charge_of_the_bound_molecule_e": -0.01, "binding_energy_eV": {"r²SCAN+rVV10": -0.91, "rev-vdW-DF2": -0.8, "optB88-vdW": -1.08, "HSE06-D3(BJ)": -1.05, "ωB97M-V": -1.04, "spread": "0.28 eV (31%)"}, "vibrations": "calculated", "desorption": {"log10_prefactor_per_second_at_250_C": 17.6, "log10_rate_constant_per_second": {"r²SCAN+rVV10": [8.0, 9.8, 11.0], "rev-vdW-DF2": [9.3, 10.9, 12.0], "optB88-vdW": [6.0, 8.2, 9.7], "HSE06-D3(BJ)": [6.3, 8.5, 9.9], "ωB97M-V": [6.5, 8.6, 10.0], "spread": [3.3, 2.7, 2.3]}}}, "fastest_reaction_by_r²SCAN+rVV10_at_250_C": {"equation": "N–H* + Ru(EtCp)₂ → N–Ru(EtCp)* + EtCpH", "doubts": ["Some of these results are doubtful; see the notes after them."], "sort": "exchange of its EtCp with the face's N–H", "lengths_at_its_top_Å": {"N–H, parting": 1.43, "H–C, forming": 1.29, "Ru–N, forming": 2.11}, "barrier_eV": {"r²SCAN+rVV10": 2.53, "rev-vdW-DF2": 2.42, "optB88-vdW": 2.37, "HSE06-D3(BJ)": 2.73, "ωB97M-V": 3.03, "spread": "0.66 eV (26%)"}, "reaction_energy_with_the_by_product_in_the_gas_eV": {"r²SCAN+rVV10": 1.74, "rev-vdW-DF2": 1.67, "optB88-vdW": 1.47, "HSE06-D3(BJ)": 1.69, "ωB97M-V": 1.82, "spread": "0.35 eV (20%)"}, "desorption_barrier_of_the_by_product_eV": {"r²SCAN+rVV10": 0.66, "rev-vdW-DF2": 0.56, "optB88-vdW": 0.74, "HSE06-D3(BJ)": 0.54, "ωB97M-V": 0.48, "spread": "0.26 eV (39%)"}, "vibrations": "calculated", "log10_prefactor_per_second_at_250_C": 12.3, "notes_on_the_results": {"doubts": ["A stretch of its way has no located saddle, and a higher one may lie there.", "A path with a saddle 0.18 eV lower was passed over, for its poorer product or its other stages."]}}, "log10_rate_of_the_fastest_reaction_per_site_per_second": {"r²SCAN+rVV10": [-20.0, -16.4, -14.0], "rev-vdW-DF2": [-20.1, -16.5, -14.1], "optB88-vdW": [-16.2, -13.4, -11.4], "HSE06-D3(BJ)": [-20.8, -17.1, -14.5], "ωB97M-V": [-24.4, -20.1, -17.0], "spread": [8.2, 6.7, 5.6]}, "notes_on_the_results": {"doubts": ["The bound molecule comes within 2.7 Å of its periodic image, so its energy includes that contact."]}}}, "inhibitor_on_the_clean_surfaces": {"Ru(0001)": {"cell": "1.01 nm², 64 atoms before the gas, 3×3 k-points and 510 eV", "whole_molecule": {"held_by": "5 bonds between its C and the face's Ru and 1 bond between its N and the face's Ru", "shortest_distances_Å": {"its C to the face's Ru": 2.15, "its N to the face's Ru": 2.22}, "its_most_stretched_bond": "C–C, by 5%", "bader_charge_of_the_bound_molecule_e": -0.34, "binding_energy_eV": {"r²SCAN+rVV10": -3.61, "rev-vdW-DF2": -3.14, "optB88-vdW": -2.86, "spread": "0.75 eV (21%)"}, "vibrations": "calculated", "desorption": {"log10_prefactor_per_second_at_250_C": 20.0, "log10_rate_constant_per_second": {"r²SCAN+rVV10": [-23.0, -14.8, -9.2], "rev-vdW-DF2": [-17.4, -10.2, -5.4], "optB88-vdW": [-14.1, -7.6, -3.2], "spread": [8.9, 7.2, 6.0]}}}, "fastest_reaction_by_r²SCAN+rVV10_at_250_C": {"equation": "toluidine → C₇H₈N* + H*, by C–H scission", "doubts": ["Some of these results are doubtful; see the notes after them."], "sort": "scission of one of its C–H bonds", "lengths_at_its_top_Å": {"C–H, parting": 1.45}, "bader_charge_of_the_gas's_atoms_at_its_end_e": -0.83, "barrier_eV": {"r²SCAN+rVV10": 0.85, "rev-vdW-DF2": 0.79, "optB88-vdW": 0.86, "spread": "0.07 eV (8%)"}, "top_eV": {"r²SCAN+rVV10": -2.76, "rev-vdW-DF2": -2.35, "optB88-vdW": -2.0, "spread": "0.76 eV (28%)"}, "vibrations": "calculated", "log10_prefactor_per_second_at_250_C": 13.2, "notes_on_the_results": {"doubts": ["By r²SCAN+rVV10 at 250 °C its H could return within a second, so its rate holds only if that H is carried off."]}}, "log10_rate_of_the_fastest_reaction_per_site_per_second": {"r²SCAN+rVV10": [4.5, 5.3, 5.3], "rev-vdW-DF2": [5.0, 5.3, 5.3], "optB88-vdW": [4.4, 5.3, 5.3], "spread": [0.6, 0.0, 0.0]}, "other_reactions": [{"equation": "toluidine → C₇H₈N* + H*, by N–H scission", "doubts": ["Some of these results are doubtful; see the notes after them."], "r²SCAN+rVV10": {"top_eV": -2.65}, "notes_on_the_results": {"doubts": ["Its reaction energy is that of a lower form of the product, to which no way was calculated."]}}]}, "Si₃N₄": {"cell": "1.16 nm², 105 atoms before the gas, 1×1 k-points and 510 eV", "whole_molecule": {"held_by": "2 hydrogen bonds between its H and the face's N and 1 hydrogen bond between its N and the face's H", "shortest_distances_Å": {"its H to the face's N": 2.07}, "bader_charge_of_the_bound_molecule_e": -0.02, "binding_energy_eV": {"r²SCAN+rVV10": -0.91, "rev-vdW-DF2": -0.83, "optB88-vdW": -0.99, "HSE06-D3(BJ)": -1.0, "ωB97M-V": -0.95, "spread": "0.17 eV (19%)"}, "vibrations": "calculated", "desorption": {"log10_prefactor_per_second_at_250_C": 18.0, "log10_rate_constant_per_second": {"r²SCAN+rVV10": [8.5, 10.3, 11.5], "rev-vdW-DF2": [9.5, 11.1, 12.2], "optB88-vdW": [7.6, 9.6, 10.9], "HSE06-D3(BJ)": [7.4, 9.5, 10.8], "ωB97M-V": [8.0, 9.9, 11.2], "spread": [2.1, 1.6, 1.4]}}}, "fastest_reaction_by_r²SCAN+rVV10_at_250_C": {"equation": "toluidine → C₇H₈N* + H*, by N–H scission, opening one of the face's Si–N bonds", "sort": "scission of its N–H bond", "lengths_at_its_top_Å": {"N–H, parting": 1.03, "N–Si, parting": 2.64, "H–N, forming": 2.03, "N–Si, forming": 1.96}, "bader_charge_of_the_gas's_atoms_at_its_end_e": -0.42, "barrier_eV": {"r²SCAN+rVV10": 1.54, "rev-vdW-DF2": 1.48, "optB88-vdW": 1.55, "HSE06-D3(BJ)": 1.58, "ωB97M-V": 1.61, "spread": "0.13 eV (8%)"}, "top_eV": {"r²SCAN+rVV10": 0.62, "rev-vdW-DF2": 0.65, "optB88-vdW": 0.56, "HSE06-D3(BJ)": 0.57, "ωB97M-V": 0.66, "spread": "0.10 eV (16%)"}, "vibrations": "calculated", "log10_prefactor_per_second_at_250_C": 12.0}, "log10_rate_of_the_fastest_reaction_per_site_per_second": {"r²SCAN+rVV10": [-9.2, -7.6, -6.5], "rev-vdW-DF2": [-9.5, -7.9, -6.7], "optB88-vdW": [-8.4, -7.0, -6.0], "HSE06-D3(BJ)": [-8.6, -7.1, -6.1], "ωB97M-V": [-9.6, -7.9, -6.8], "spread": [1.2, 0.9, 0.8]}, "other_reactions": [{"equation": "NH₂* + toluidine → C₇H₈N* + NH₃", "doubts": ["Some of these results are doubtful; see the notes after them."], "r²SCAN+rVV10": {"top_eV": 0.92, "reaction_energy_with_the_by_product_in_the_gas_eV": -0.28}, "notes_on_the_results": {"doubts": ["On its path the molecule comes near its periodic image, so the values include that contact."]}}]}}, "inhibitor_layers": {"Ru(0001)": {"form": "a layer of C₇H₈N from toluidine, held by C–Ru and N–Ru bonds (toluidine → C₇H₈N* + ½ H₂)", "molecules_in_the_cell": 3, "molecules_per_nm2": 1.9, "height_Å": 4.1, "bonds_to_the_face": {"C–Ru": {"for_each_molecule": 5.0, "mean_Å": 2.29}, "N–Ru": {"for_each_molecule": 1.0, "mean_Å": 2.14}}, "share_of_the_face_hidden_from_above": 0.84, "widest_opening_from_above_Å": 1.8, "widest_opening_with_one_missing_Å": 6.1, "energy_of_adding_the_first_eV": {"r²SCAN+rVV10": -2.99, "rev-vdW-DF2": -2.58, "optB88-vdW": -2.37, "spread": "0.62 eV (21%)"}}, "Si₃N₄": {"no_layer": "No layer was built, since by r²SCAN+rVV10 the whole molecule leaves within a second even at 100 °C, and no reaction that was found would leave a lasting product within an hour at 1 kPa and up to 400 °C."}}, "precursor_on_a_full_layer": {"Ru(0001)": {"cell": "1.57 nm², with 148 atoms in the slab and its layer, 2×2 k-points and a cutoff of 510 eV", "not_searched": ["The clean face's reaction Ru(EtCp)₂ → Ru(EtCp)* + EtCp* wasn't searched here."], "whole_molecule": {"held_by": "no bond or hydrogen bond, going by distances", "shortest_distances_Å": {"its H to an inhibitor's H": 2.15}, "height_of_its_Ru_above_the_undisturbed_layer's_highest_heavy_atom_Å": 3.2, "bader_charge_of_the_bound_molecule_e": -0.01, "binding_energy_eV": {"r²SCAN+rVV10": -0.88, "rev-vdW-DF2": -0.75, "optB88-vdW": -1.02, "spread": "0.27 eV (31%)"}, "vibrations": "estimated", "desorption": {"log10_prefactor_per_second_at_250_C": 18.2, "log10_rate_constant_per_second": {"r²SCAN+rVV10": [9.1, 10.8, 12.0], "rev-vdW-DF2": [10.6, 12.1, 13.1], "optB88-vdW": [7.4, 9.5, 10.9], "spread": [3.2, 2.6, 2.2]}}}, "fastest_reaction_by_r²SCAN+rVV10_at_250_C": {"equation": "Ru(EtCp)₂ → C₁₄H₁₇Ru* + H*, by C–H scission", "doubts": ["Some of these results are doubtful; see the notes after them."], "sort": "scission of one of its C–H bonds", "lengths_at_its_top_Å": {"C–H, parting": 1.53}, "barrier_eV": {"r²SCAN+rVV10": 1.68, "rev-vdW-DF2": 1.83, "optB88-vdW": 1.97, "spread": "0.29 eV (17%)"}, "top_eV": {"r²SCAN+rVV10": 0.8, "rev-vdW-DF2": 1.08, "optB88-vdW": 0.94, "spread": "0.28 eV (35%)"}, "reaction_energy_eV": {"r²SCAN+rVV10": 0.22, "rev-vdW-DF2": 0.54, "optB88-vdW": 0.4, "spread": "0.32 eV (145%)"}, "vibrations": "estimated", "log10_prefactor_per_second_at_250_C": 12.1, "notes_on_the_results": {"doubts": ["By r²SCAN+rVV10 at 250 °C its H could return within a second, so its rate holds only if that H is carried off."]}}, "log10_rate_of_the_fastest_reaction_per_site_per_second": {"r²SCAN+rVV10": [-10.3, -8.8, -7.7], "rev-vdW-DF2": [-13.7, -11.6, -10.0], "optB88-vdW": [-12.1, -10.2, -8.9], "spread": [3.4, 2.8, 2.3]}, "other_reactions": [{"equation": "[C₇H₇N]H* + Ru(EtCp)₂ → [C₇H₇N]Ru(EtCp)* + EtCpH, where the inhibitor's group is in square brackets", "r²SCAN+rVV10": {"top_eV": 2.23, "reaction_energy_with_the_by_product_in_the_gas_eV": 1.79}}]}}, "precursor_on_a_layer_with_one_molecule_missing": {"Ru(0001)": {"cell": "1.57 nm², with 132 atoms in the slab and its layer, 2×2 k-points and a cutoff of 510 eV", "not_searched": ["No further reaction was searched, since in the learned potential the precursor reacts freely with the face itself."], "whole_molecule": {"held_by": "bonding of its Ru to the face's Ru and bonding of its C to the face's Ru", "shortest_distances_Å": {"its Ru to the face's Ru": 2.53, "its C to the face's Ru": 2.11}, "height_of_its_Ru_above_the_undisturbed_layer's_highest_heavy_atom_Å": -0.7, "bader_charge_of_the_bound_molecule_e": -0.47, "binding_energy_eV": {"r²SCAN+rVV10": -2.36, "rev-vdW-DF2": -1.95, "optB88-vdW": -1.93, "spread": "0.43 eV (18%)"}, "vibrations": "estimated", "desorption": {"log10_prefactor_per_second_at_250_C": 18.6, "log10_rate_constant_per_second": {"r²SCAN+rVV10": [-9.3, -3.9, -0.3], "rev-vdW-DF2": [-4.4, 0.0, 3.0], "optB88-vdW": [-4.1, 0.2, 3.2], "spread": [5.2, 4.1, 3.5]}}}, "fastest_reaction_by_r²SCAN+rVV10_at_250_C": {"equation": "Ru(EtCp)₂ → C₁₄H₁₇Ru* + H*, by C–H scission", "doubts": ["Some of these results are doubtful; see the notes after them."], "sort": "scission of one of its C–H bonds", "lengths_at_its_top_Å": {"C–H, parting": 1.53}, "barrier_eV": {"r²SCAN+rVV10": 1.12, "rev-vdW-DF2": 1.1, "optB88-vdW": 1.15, "spread": "0.05 eV (4%)"}, "top_eV": {"r²SCAN+rVV10": -1.24, "rev-vdW-DF2": -0.86, "optB88-vdW": -0.78, "spread": "0.46 eV (37%)"}, "reaction_energy_eV": {"rev-vdW-DF2": -1.74, "optB88-vdW": -1.65}, "vibrations": "estimated", "log10_prefactor_per_second_at_250_C": 11.8, "notes_on_the_results": {"doubts": ["By r²SCAN+rVV10 at 250 °C its H could return within a second, so its rate holds only if that H is carried off.", "Its own way in had a hump, which isn't counted, since in the learned potential another pose gets to the face more easily. No path between the two was searched."]}}, "log10_rate_of_the_fastest_reaction_per_site_per_second": {"r²SCAN+rVV10": [-0.2, 2.1, 3.5], "rev-vdW-DF2": [0.1, 2.3, 3.6], "optB88-vdW": [-0.6, 1.8, 3.3], "spread": [0.7, 0.5, 0.3]}}}, "comparison": {"about": "These are calculated steps on ideal slabs, and no forecast of whether or where a film grows, even where the methods agree. A rule that we built on such steps called 22 of 50 published cases of selective deposition rightly (44%), where always saying “no selectivity” gets 25. What follows comes from the same states as the rates above. The precursor's uptake is how often an empty site gains it for at least a second. Where the bound molecule stays that long, every collision is assumed to count, less any that a calculated saddle before that state turns back. Otherwise it's the collisions times the chance of its likeliest reaction that leaves its central atom there. It has a range where a product can fall back or carry that atom off, or where the whole molecule, if it ignored its neighbours, would fill most sites but leaves within a second, as the further step that uses that state up takes a second or no time. Where r²SCAN+rVV10 has a by-product leave within that second, its calculated exit is the further step, and gives no range. By our own criterion the inhibitor stays where a lone molecule takes the layer's form within 100 s at 100 Pa, and then can't return to the gas within a second. A form that loses an H to a metal, or an acidic one to a bare metallic nitride's N or a metal's adsorbed O (whose hop to the metal is assumed), stays instead unless it's over 0.2 eV uphill in free energy, with that H adsorbed or gone as H₂ at 0.1 Pa, and always where we lack the H's energy. The layer is then taken to be complete, unless heat removes one of its molecules, or takes one over the top of a scission on a metal (other than a β hydrogen's), within a second, which may only thin it, and the precursor then has no rate. Nor has it where a form that wouldn't last crosses such a top, or loses one of two fragments other than H, sooner than it returns to the gas. Otherwise, where no form stays the surface is taken to be clean, though a few molecules may still break there, and where only another form does, whose layer wasn't calculated, the precursor has no rate. A layer is full by our own cut-off on what a further molecule gains, and a missing molecule's site is as it was before the inhibitor came. Further bonds, cross-links and reactions of a molecule's leftover ligands are left out, and only a few sorts of loss were searched. A form that has given off a by-product is assumed not to return, though on a hydroxylated oxide it might, by taking a neighbouring OH's proton.", "the_inhibitor's_fate": {"Ru(0001)": {"note": "These leave out its decomposition, which has no calculated rate.", "r²SCAN+rVV10": ["stays unless it decomposes", "stays unless it decomposes", "stays unless it decomposes"], "rev-vdW-DF2": ["stays unless it decomposes", "stays unless it decomposes", "stays unless it decomposes"], "optB88-vdW": ["stays unless it decomposes", "stays unless it decomposes", "stays unless it decomposes"]}, "Si₃N₄": {"r²SCAN+rVV10": ["reacts too slowly to stay", "reacts too slowly to stay", "reacts too slowly to stay"], "rev-vdW-DF2": ["reacts too slowly to stay", "reacts too slowly to stay", "reacts too slowly to stay"], "optB88-vdW": ["reacts too slowly to stay", "reacts too slowly to stay", "reacts too slowly to stay"], "HSE06-D3(BJ)": ["reacts too slowly to stay", "reacts too slowly to stay", "reacts too slowly to stay"], "ωB97M-V": ["reacts too slowly to stay", "reacts too slowly to stay", "reacts too slowly to stay"]}}, "log10_of_the_precursor's_uptake_on_Ru(0001)_over_that_on_Si₃N₄": {"without the inhibitor": {"r²SCAN+rVV10": [24.2, 20.6, 18.1], "rev-vdW-DF2": [24.3, 20.7, 18.2], "optB88-vdW": [20.4, 17.5, 15.5], "spread": [3.9, 3.2, 2.7]}}, "at_250_C": {"the inhibitor": "By r²SCAN+rVV10, on Ru(0001) the inhibitor stays unless it decomposes, and on Si₃N₄ it reacts too slowly to stay. On Ru(0001) no rate is given for the layer's loss by heat or H₂. The film's own surface is like Ru(0001), so in this model further doses of the inhibitor would fare on the film as they do there.", "without the inhibitor": "By r²SCAN+rVV10, on Ru(0001) the precursor binds by 3.2 eV and stays, and is assumed to be taken up at every collision, which is an upper limit, as any barrier on its way in is left out. On Ru(0001) its bound state already has a bond far longer than in the gas, and so is partly reacted. On Si₃N₄ the precursor is taken up by reacting (N–H* + Ru(EtCp)₂ → N–Ru(EtCp)* + EtCpH), at under 10^-10 s⁻¹. On Si₃N₄ part of that reaction's way has no calculated top, so the rate may be too high. On Si₃N₄ that reaction may have an easier way than the one that is given, so the rate may be too low. Its calculated uptake is at least tenfold faster on Ru(0001) by all 3 methods."}}, "run_times": {"about": "Measured hours of all the calculations that this pair draws on, most of which other records share. A card is a GPU.", "programs": ["dft", "dft", "PET-MAD-S 1.6.0", "simple-dftd3 1.7"], "r²SCAN+rVV10": {"core_hours": 1613.29, "card_hours": 0.31}, "rev-vdW-DF2": {"core_hours": 197.42}, "optB88-vdW": {"core_hours": 185.11}, "HSE06-D3(BJ)": {"core_hours": 5.4, "card_hours": 0.04}, "ωB97M-V": {"core_hours": 28.26, "card_hours": 0.06}, "searches, and other runs": {"core_hours": 418.48, "card_hours": 0.2}}}